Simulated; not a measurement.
{"material": "amorphous SiO₂/largely crystalline HfO₂ with an oxide layer of 75% W and 25% Sr", "family": "dipole layers between amorphous silica and largely crystalline hafnia", "design": {"dopant": "W", "codopant": "Sr", "share": 25}, "added_cations_1e14_per_cm2": {"Sr": 1.81, "W": 5.44}, "method": "Learned potentials made this structure. NEP89 quenched the two films, and PET-MAD relaxed them, and then, with every mass set to 25 u, melted the middle of the stack at 5000 K, held it at 3200 K for 4.5 ps, cooled it to 1400 K in 9 ps and then to 100 K, and relaxed it. r²SCAN at 500 eV (PAW, Γ point, dipole correction) then relaxed it for up to 12 steps, towards 0.12 eV/Å. Atoms tagged 0 stayed where the potentials put them, and those tagged 2 moved as one body. The undoped stacks' and crystalline oxides' values were calculated beforehand in the DFT code, with the same PAW files. A threshold shift is the vacuum step of a blank, which is the same stack with a layer of HfO₂, less this stack's.", "check_against_measurements": "This method missed its check: for six elements, differences between mean shifts were 0.32 V off, where 0.25 was allowed and predicting no change gives 0.44. That supports a large change's direction, and not its size. The other quantities are unchecked. Measured with Sr alone, in other stacks: the most negative of five caps of unknown dose (Kirsch et al., Applied Physics Letters, 2008), whose shifts were 0.25 to 0.6 V in size (Sivasubramani et al., VLSI Symposium 2007). No measured shift was compared for W.", "limits": "There is no silicon channel, gate metal or fixed charge, and the layer was put at the interface by hand. The potentials have no explicit long-range electrostatics. PET-MAD's energies favour large dipoles more than r²SCAN's do, so it probably exaggerates differences between layers. The slab's free faces can set its gap. The melt's height is fixed by an assumed volume for each oxide, which the added thickness mostly repeats.", "note": "This is one small glass. Its step scatters from glass to glass by 0.6 to 1.2 V, depending on the layer, so only the mean of many is a prediction. A state's shares are as the DFT code divides it among the atoms, and another division would give other shares.", "zero_of_the_shifts": "The blank only adds HfO₂ to HfO₂, which should shift nothing, yet its vacuum step lies 0.26 ± 0.05 V from that of the stack with no layer, for an unknown cause. So the zero of these shifts is unsure by about that much, and those from the blank were mostly more negative than the measured ones.", "threshold_shift_of_all_cells_V": {"mean": -0.501, "standard_error": 0.077, "cells": 128, "mean_from_the_stack_with_no_layer": -0.236}, "r2SCAN": {"vacuum_step_hafnia_less_silica_eV": -0.892, "slab_gap_eV": 3.111, "highest_filled_state_shares": {"Si": 0.0, "O": 0.93, "Hf": 0.06, "W": 0.0, "Sr": 0.0}, "lowest_empty_state_shares": {"Si": 0.0, "O": 0.37, "Hf": 0.04, "W": 0.58, "Sr": 0.0}, "threshold_shift_V": -0.069, "largest_force_left_eV_per_angstrom": 0.076, "dopants": {"Sr": {"effective_coordination_number": 5.02, "oxygen_bond_angstrom": 2.529, "share_of_its_oxygens_on_Si": 0.1, "share_of_its_oxygens_on_Hf": 0.2}, "W": {"effective_coordination_number": 4.19, "oxygen_bond_angstrom": 1.814, "share_of_its_oxygens_on_Si": 0.04, "share_of_its_oxygens_on_Hf": 0.52}}, "Si_O_Si_bridges": 47, "oxygens_on_one_Si": 2, "O_O_bonds": 0}, "structure_from_the_learned_potentials": {"cell_angstrom": [10.5, 10.5, 30.0], "elements": "Si O Si O O Si Si O Si O O O O Si O Si O O O O Si O Si O O Si Si Si O O O O Si O O Si O O O Si O O O Si O Si O O O O O O O Si Si O O O O O O O Si Si Si O Si O O Si O O Hf Hf Hf Hf Hf O O O Hf Hf O Hf Hf O O O O O O Hf O O O O O O Hf Hf O Hf O O O O O O Hf O O O Hf O Hf O Hf Hf O O O O O Hf O Hf O O O O O Hf Hf O Hf Hf O O O O O O O O O W Sr O O O O W O O O O O O O O O W W O O W O W O O Sr O", "tags": "1111001010010000000001011110000101010010101000101011001100011111111100112221222221112211211212121111121211121212221211212212121212211221211121221111111111111111111111111111", "positions_angstrom": [[7.091, 4.773, 8.925], [5.046, 2.272, 11.652], [1.117, 0.856, 11.469], [1.096, 9.876, 12.169], [0.617, 8.298, 5.594], [5.634, 7.336, 8.275], [5.53, 3.803, 11.29], [6.863, 6.361, 8.725], [10.364, 8.888, 11.721], [8.092, 10.269, 7.671], [0.619, 5.64, 5.73], [5.027, 8.09, 9.566], [3.835, 1.949, 5.104], [0.667, 4.243, 6.56], [4.625, 6.351, 7.449], [8.202, 0.136, 6.076], [4.425, 3.103, 7.346], [7.179, 9.641, 5.264], [0.771, 4.534, 8.159], [8.822, 2.155, 8.305], [4.677, 1.736, 8.184], [5.804, 4.07, 9.695], [8.435, 2.931, 6.938], [2.495, 8.862, 9.481], [6.914, 4.045, 12.105], [3.132, 5.874, 11.265], [3.892, 1.281, 11.049], [1.352, 7.004, 6.19], [7.817, 1.752, 5.953], [5.42, 7.312, 5.103], [9.778, 3.491, 6.238], [10.422, 8.876, 10.08], [3.579, 0.453, 5.747], [7.89, 1.325, 13.057], [2.006, 3.444, 6.128], [3.795, 8.682, 10.421], [9.753, 10.49, 5.596], [1.272, 7.04, 7.824], [3.55, 7.459, 11.522], [5.799, 8.831, 5.669], [4.15, 10.152, 11.06], [2.869, 7.014, 5.642], [2.497, 1.618, 11.853], [7.788, 0.97, 8.719], [6.238, 1.427, 8.508], [0.658, 9.84, 6.092], [8.295, 4.667, 9.992], [2.009, 0.063, 5.537], [0.247, 6.133, 10.152], [0.725, 9.852, 7.701], [8.004, 0.737, 10.327], [8.982, 9.643, 12.161], [3.978, 0.544, 7.325], [3.627, 3.347, 5.95], [0.271, 5.966, 11.77], [1.201, 0.634, 9.861], [5.976, 8.555, 7.262], [4.214, 4.76, 5.351], [7.401, 4.099, 7.461], [1.801, 5.496, 12.146], [0.022, 7.448, 12.384], [3.801, 1.793, 9.529], [8.065, 5.141, 11.563], [1.274, 5.856, 8.953], [8.736, 0.72, 11.784], [4.327, 4.86, 11.751], [1.09, 9.642, 9.233], [7.472, 6.577, 11.808], [4.566, 9.791, 5.186], [4.319, 6.324, 5.846], [10.165, 1.526, 11.784], [2.737, 5.686, 9.687], [6.794, 4.408, 23.365], [9.381, 2.655, 24.464], [4.131, 9.657, 24.457], [5.188, 6.202, 20.724], [9.383, 9.655, 24.461], [8.234, 0.908, 24.889], [5.384, 6.156, 22.881], [2.663, 6.157, 23.076], [1.547, 4.408, 23.368], [7.714, 4.553, 19.524], [6.591, 4.591, 21.229], [2.605, 0.996, 19.311], [9.38, 6.154, 24.463], [5.425, 4.411, 24.84], [3.676, 0.006, 17.779], [4.121, 4.322, 21.01], [0.174, 7.91, 24.83], [8.875, 6.229, 19.473], [1.49, 1.159, 17.386], [1.547, 7.908, 23.36], [1.116, 7.818, 21.149], [8.233, 4.408, 24.892], [3.721, 2.685, 19.162], [0.174, 4.403, 24.838], [8.682, 7.499, 14.774], [6.581, 0.885, 21.277], [2.391, 7.738, 19.423], [10.331, 2.656, 20.772], [5.714, 10.129, 13.317], [6.796, 7.903, 23.362], [1.564, 9.649, 19.34], [2.66, 2.66, 23.08], [4.144, 0.668, 20.571], [3.577, 6.097, 19.437], [4.033, 8.287, 20.463], [0.136, 2.65, 22.882], [5.28, 2.572, 20.627], [7.915, 6.154, 23.07], [6.197, 5.926, 18.992], [5.381, 2.666, 22.881], [6.797, 0.908, 23.362], [2.66, 9.659, 23.069], [0.204, 9.758, 20.815], [5.423, 0.909, 24.829], [8.399, 10.155, 18.769], [5.537, 9.654, 20.785], [8.234, 7.901, 24.889], [1.26, 4.346, 21.185], [7.91, 2.66, 23.075], [2.984, 7.912, 24.887], [6.674, 0.213, 15.865], [4.131, 2.659, 24.466], [6.463, 7.868, 21.267], [1.545, 0.908, 23.362], [2.103, 4.486, 17.452], [2.984, 0.906, 24.888], [2.001, 7.575, 17.352], [0.133, 9.659, 22.876], [5.424, 7.908, 24.833], [5.306, 9.451, 17.024], [2.628, 4.344, 19.606], [2.983, 4.411, 24.897], [4.132, 6.158, 24.466], [10.297, 6.005, 20.73], [5.383, 9.654, 22.874], [4.068, 9.701, 15.453], [1.158, 2.634, 19.213], [6.609, 2.874, 19.244], [0.14, 6.153, 22.883], [6.404, 9.846, 18.806], [0.174, 0.903, 24.836], [7.907, 9.655, 23.08], [9.135, 8.895, 20.05], [10.4, 2.279, 17.568], [3.636, 4.007, 14.991], [1.1, 6.04, 19.206], [10.427, 3.172, 16.119], [4.575, 7.61, 17.532], [9.581, 4.968, 12.218], [5.564, 6.131, 16.956], [1.275, 9.841, 15.337], [9.182, 4.262, 21.073], [5.45, 2.312, 14.416], [2.768, 1.701, 15.048], [1.339, 1.017, 21.22], [7.457, 5.677, 16.826], [4.683, 4.644, 17.163], [6.722, 8.028, 16.427], [9.014, 8.749, 17.376], [2.586, 0.229, 15.977], [8.486, 7.274, 16.47], [9.202, 0.953, 17.361], [5.264, 6.158, 15.171], [6.464, 0.914, 14.209], [9.373, 3.32, 18.721], [1.335, 5.996, 16.826], [1.861, 5.849, 15.178], [9.49, 0.891, 20.107], [6.413, 7.67, 13.502], [10.009, 6.144, 16.78]]}, "structure_after_r2SCAN": {"cell_angstrom": [10.5, 10.5, 30.0], "elements": "Si O Si O O Si Si O Si O O O O Si O Si O O O O Si O Si O O Si Si Si O O O O Si O O Si O O O Si O O O Si O Si O O O O O O O Si Si O O O O O O O Si Si Si O Si O O Si O O Hf Hf Hf Hf Hf O O O Hf Hf O Hf Hf O O O O O O Hf O O O O O O Hf Hf O Hf O O O O O O Hf O O O Hf O Hf O Hf Hf O O O O O Hf O Hf O O O O O Hf Hf O Hf Hf O O O O O O O O O W Sr O O O O W O O O O O O O O O W W O O W O W O O Sr O", "tags": "1111001010010000000001011110000101010010101000101011001100011111111100112221222221112211211212121111121211121212221211212212121212211221211121221111111111111111111111111111", "positions_angstrom": [[7.095, 4.774, 8.922], [5.081, 2.275, 11.617], [1.149, 0.88, 11.446], [1.123, 9.9, 12.137], [0.617, 8.298, 5.594], [5.634, 7.336, 8.275], [5.536, 3.819, 11.274], [6.863, 6.361, 8.725], [10.379, 8.917, 11.717], [8.092, 10.269, 7.671], [0.619, 5.64, 5.73], [5.028, 8.09, 9.564], [3.835, 1.949, 5.104], [0.667, 4.243, 6.56], [4.625, 6.351, 7.449], [8.202, 0.136, 6.076], [4.425, 3.103, 7.346], [7.179, 9.641, 5.264], [0.771, 4.534, 8.159], [8.822, 2.155, 8.305], [4.677, 1.736, 8.184], [5.804, 4.077, 9.681], [8.435, 2.931, 6.938], [2.494, 8.854, 9.462], [6.908, 4.09, 12.091], [3.124, 5.876, 11.245], [3.912, 1.286, 11.036], [1.352, 7.004, 6.19], [7.817, 1.752, 5.953], [5.42, 7.312, 5.103], [9.778, 3.491, 6.238], [10.425, 8.901, 10.076], [3.579, 0.453, 5.747], [7.951, 1.415, 13.026], [2.006, 3.444, 6.128], [3.786, 8.684, 10.405], [9.753, 10.49, 5.596], [1.272, 7.04, 7.824], [3.544, 7.461, 11.504], [5.799, 8.831, 5.669], [4.152, 10.153, 11.033], [2.869, 7.014, 5.642], [2.526, 1.639, 11.834], [7.788, 0.97, 8.719], [6.238, 1.427, 8.508], [0.658, 9.84, 6.092], [8.301, 4.654, 9.983], [2.009, 0.063, 5.537], [0.24, 6.148, 10.142], [0.725, 9.852, 7.701], [8.018, 0.747, 10.324], [9.009, 9.689, 12.159], [3.978, 0.544, 7.325], [3.627, 3.347, 5.95], [0.268, 5.986, 11.76], [1.238, 0.647, 9.84], [5.976, 8.555, 7.262], [4.214, 4.76, 5.351], [7.401, 4.099, 7.461], [1.796, 5.491, 12.12], [0.057, 7.473, 12.364], [3.8, 1.802, 9.521], [8.067, 5.168, 11.542], [1.267, 5.858, 8.948], [8.774, 0.762, 11.77], [4.314, 4.856, 11.723], [1.096, 9.652, 9.23], [7.486, 6.615, 11.726], [4.566, 9.791, 5.186], [4.319, 6.324, 5.846], [10.202, 1.558, 11.745], [2.734, 5.691, 9.671], [6.72, 4.525, 23.074], [9.307, 2.772, 24.173], [4.057, 9.774, 24.166], [5.161, 6.32, 20.435], [9.309, 9.772, 24.17], [8.16, 1.025, 24.598], [5.311, 6.273, 22.59], [2.589, 6.274, 22.785], [1.473, 4.525, 23.077], [7.699, 4.676, 19.232], [6.549, 4.699, 20.93], [2.563, 1.111, 19.045], [9.306, 6.271, 24.172], [5.351, 4.528, 24.549], [3.607, 0.058, 17.53], [4.091, 4.423, 20.701], [0.1, 8.027, 24.539], [8.838, 6.382, 19.211], [1.456, 1.261, 17.128], [1.473, 8.025, 23.069], [1.012, 7.947, 20.852], [8.159, 4.525, 24.601], [3.703, 2.786, 18.861], [0.1, 4.52, 24.547], [8.682, 7.675, 14.506], [6.55, 0.999, 20.978], [2.334, 7.882, 19.178], [10.317, 2.802, 20.486], [5.732, 10.279, 13.21], [6.722, 8.02, 23.071], [1.488, 9.779, 19.075], [2.586, 2.777, 22.789], [4.105, 0.791, 20.292], [3.529, 6.24, 19.194], [3.974, 8.444, 20.172], [0.062, 2.767, 22.591], [5.267, 2.684, 20.321], [7.841, 6.271, 22.779], [6.177, 6.032, 18.717], [5.307, 2.783, 22.59], [6.723, 1.025, 23.071], [2.586, 9.775, 22.778], [0.104, 9.904, 20.511], [5.349, 1.026, 24.538], [8.312, 10.389, 18.437], [5.497, 9.771, 20.5], [8.16, 8.018, 24.598], [1.229, 4.462, 20.886], [7.836, 2.776, 22.784], [2.91, 8.028, 24.596], [6.667, 0.307, 15.772], [4.057, 2.776, 24.175], [6.404, 7.979, 20.979], [1.471, 1.024, 23.071], [2.154, 4.662, 17.152], [2.91, 1.023, 24.597], [1.989, 7.772, 17.115], [0.059, 9.776, 22.585], [5.351, 8.025, 24.542], [5.242, 9.495, 16.798], [2.621, 4.462, 19.307], [2.909, 4.528, 24.606], [4.058, 6.275, 24.175], [10.274, 6.119, 20.434], [5.309, 9.77, 22.582], [4.028, 9.77, 15.218], [1.143, 2.786, 18.908], [6.634, 2.962, 18.955], [0.066, 6.27, 22.592], [6.342, 9.955, 18.535], [0.1, 1.02, 24.545], [7.833, 9.772, 22.789], [9.004, 9.125, 19.733], [10.397, 2.445, 17.266], [3.559, 4.083, 14.852], [1.067, 6.154, 18.893], [10.514, 3.329, 15.812], [4.564, 7.645, 17.258], [9.573, 5.001, 12.216], [5.592, 6.192, 16.677], [1.222, 9.904, 15.105], [9.143, 4.379, 20.775], [5.46, 2.432, 14.335], [2.727, 1.752, 14.796], [1.277, 1.144, 20.928], [7.488, 5.804, 16.548], [4.768, 4.678, 16.926], [6.675, 8.102, 16.107], [8.939, 8.942, 17.082], [2.536, 0.291, 15.737], [8.481, 7.438, 16.197], [9.171, 1.159, 17.004], [5.225, 6.188, 14.904], [6.479, 1.04, 14.131], [9.38, 3.534, 18.367], [1.346, 6.185, 16.582], [1.889, 6.076, 14.941], [9.476, 1.087, 19.737], [6.354, 7.781, 13.331], [10.02, 6.339, 16.496]]}, "run_times": ["melt and quench of 2 cells with the learned potential PET-MAD, 64 runs (172 atoms): 2,326 to 5,954 s each on 4 vCPUs (AMD EPYC, Intel Xeon).", "r²SCAN relaxation, 128 runs (172 atoms): 147 to 1,812 s each on 16 vCPUs (AMD EPYC, Intel Xeon).", "HSE06 single point, 4 runs (172 atoms): 486 to 867 s each on 16 vCPUs (AMD EPYC, Intel Xeon)."]}